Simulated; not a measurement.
{"formula": "HI", "space_group": "C2/c", "property": "spin–orbit splittings at the band edges", "method": {"name": "r²SCAN with spin–orbit coupling", "program": "dft", "known_error": "In our tests on 11 semiconductors with no atom heavier than tellurium, r²SCAN's split-off energies were typically 5% under the measured ones (in Carrier and Wei, arXiv:cond-mat/0403409), while its gaps are usually too narrow, and its spin splittings have had only one test against measurement (Sakano et al., arXiv:1205.3005)."}, "notes": ["The bands, and so the gap, were made self-consistent with spin–orbit coupling, with no atom moved.", "The crystal has an inversion, which with time reversal keeps every level twofold, so no band's spins are split.", "The remaining notes are on the crystal's structure and ground state.", "In a crystal of molecules, the gap in r²SCAN+rVV10 was typically 35 to 45% narrower than by G₀W₀ in our tests.", "With spin–orbit coupling a gap in r²SCAN+rVV10 is usually too narrow, so it needn't be nearer the real one than the gap without."], "structure": {"cell": {"a": 11.668, "b": 11.6, "c": 8.788, "beta": 131.62}, "sites": [["H", "8f", 0.0831, 0.1479, 0.4852], ["H", "8f", 0.1471, 0.4103, 0.4982], ["I", "8f", 0.0202, 0.2466, 0.0197], ["I", "8f", 0.2529, 0.0116, 0.9987]], "relaxed_in": "r²SCAN+rVV10", "starting_structure": "a measured one, of the deuterated compound, from the Crystallography Open Database"}, "values": {"r²SCAN_gap_without_the_coupling_eV": 3.54, "r²SCAN_gap_with_the_coupling_eV": 3.34, "valence_top_at": "Γ", "conduction_bottom_at": "Γ", "valence_spin_splitting_meV": 0, "valence_spin_splitting_coefficient_α_eV_Å": 0, "conduction_spin_splitting_meV": 0, "conduction_spin_splitting_coefficient_α_eV_Å": 0}, "ground_state": {"method": "r²SCAN+rVV10", "program": "dft", "energy_above_hull_meV_per_atom": 12, "magnetic_order": "none"}, "notes_on_the_results": {"notes": ["Without the coupling, neither edge is a threefold level that lies clear of the other bands, so no split-off energy is given."]}, "run_times": {"this_property": ["r²SCAN single point (16 atoms, 3×3×3 k-mesh): 13 s on 4 vCPUs (AMD EPYC).", "r²SCAN single point (16 atoms, 5×5×5 k-mesh): 9 s on 16 vCPUs (AMD EPYC).", "r²SCAN single point with band energies (16 atoms, 3×3×3 k-mesh, bands at 73 k-points): 12 s on 16 vCPUs (AMD EPYC).", "r²SCAN single point with band energies (16 atoms, 3×3×3 k-mesh, bands at 5 k-points): 15 s on 4 vCPUs (AMD EPYC).", "r²SCAN+SOC single point with band energies (16 atoms, 3×3×3 k-mesh, with a search for the band edges over many further k-points): 13 s on 16 vCPUs (AMD EPYC).", "Together these used 11 vCPU-minutes."]}}